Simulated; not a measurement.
{"formula": "Ca7Tl3N2", "space_group": "Cmmm", "property": "relaxed structure and formation energy", "method": {"name": "r²SCAN", "program": "our DFT code", "known_error": "On alloys and other crystals with few anions or none in our tests, it missed measured formation enthalpies by 0.05 eV per atom and volumes by 1.5% on average. Its competing phases and elements may have used one too. Put on one zero, their energies agreed within 0.13 meV per atom in nine of ten, but about one magnetic run in fifty ended in another state."}, "notes": ["A learned potential took the relaxation's first steps, and DFT finished it. No distortion of lower symmetry was looked for, except any that an order of spins or orbitals brings, so the crystal may be unstable against one.", "The values with spin–orbit coupling rest on a further run, with no atom moved. All the others leave it out. In our tests on six compounds, our DFT code and VASP differed by 0.01 eV per atom on average in the coupling's effect on the formation energy.", "The hull is built from a list of measured and predicted phases of these elements, in the same method. Most of those were relaxed by a learned potential and then loosely by DFT, which in a few left the potential's cell as it was.", "Without spin–orbit coupling, which lowers free atoms of Tl, Pb, Bi and Po, the cohesive energy is too high.", "The states at the Fermi level are averaged over about 0.1 eV.", "A label such as Ca1 counts that element's sites, in the structure's order.", "The formation energy is relative to fcc Ca, hcp Tl and N₂ molecules.", "Our list of phases has no other structure of this formula, so none was compared."], "structure": {"cell": {"a": 4.92, "b": 24.784, "c": 4.82}, "sites": [["Ca", "2a", 0, 0, 0], ["Ca", "4i", 0, 0.1965, 0], ["Ca", "4i", 0, 0.3998, 0], ["Ca", "4j", 0, 0.0987, 0.5], ["Tl", "2c", 0.5, 0, 0.5], ["Tl", "4j", 0, 0.2936, 0.5], ["N", "4i", 0, 0.1028, 0]], "relaxed_in": "r²SCAN", "before_relaxation": {"source": "a measured one from the Crystallography Open Database", "space_group": "Cmmm", "cell": {"a": 4.9, "b": 24.76, "c": 4.88}, "sites": [["Ca", "2a", 0, 0, 0], ["Ca", "4i", 0, 0.1982, 0], ["Ca", "4i", 0, 0.4, 0], ["Ca", "4j", 0, 0.0998, 0.5], ["Tl", "2c", 0.5, 0, 0.5], ["Tl", "4j", 0, 0.2932, 0.5], ["N", "4i", 0, 0.1027, 0]]}}, "values": {"formation_energy_eV_per_atom": -0.756, "energy_above_hull_meV_per_atom": 7, "cohesive_energy_eV_per_atom": 3.29, "band_gap_eV": 0.0, "states_at_fermi_level_per_eV_per_atom": 0.42, "unenhanced_sommerfeld_coefficient_mJ_per_K2_per_mol_of_atoms": 0.99, "density_g_per_cm3": 5.21, "volume_Å3_per_atom": 24.49, "magnetic_order": "none", "formation_energy_with_spin_orbit_eV_per_atom": -0.792, "band_gap_with_spin_orbit_eV": 0.0, "states_at_fermi_level_with_spin_orbit_per_eV_per_atom": 0.48, "dimensions_of_bonding": 3, "is_polar": false, "nearest_neighbours_Å": {"Ca–N": 2.32, "Tl–Tl": 3.27, "Ca–Tl": 3.41}, "neighbours": {"Ca1, Ca3 and Ca4": "2 N at 2.41 to 2.55 Å (175 to 180° apart), 8 Ca at 3.42 to 3.50 Å and 4 Tl at 3.44 to 3.63 Å", "Ca2": "1 N at 2.32 Å, 6 Tl (2 at 3.41 and 4 at 3.45 Å) and 4 Ca (2 at 3.42 and 2 at 3.43 Å)", "Tl1": "12 Ca (4 at 3.44, 4 at 3.46 and 4 at 3.47 Å) [cuboctahedron]", "Tl2": "2 Tl at 3.27 Å and 10 Ca at 3.41 to 3.63 Å [cuboctahedron]", "N": "6 Ca at 2.32 to 2.55 Å [NCa₆ octahedron]"}, "lowest_mixture_of_other_formulas": [{"formula": "Ca4Tl2N", "space_group": "I4_1/amd", "share_of_atoms": 0.875, "formation_energy_eV_per_atom": -0.744, "structure_is_by_analogy": true}, {"formula": "Ca2N", "space_group": "R-3m", "share_of_atoms": 0.125, "formation_energy_eV_per_atom": -0.897, "structure_is_from": "the Materials Project"}], "energy_above_that_mixture_meV_per_atom": 7}, "measured": ["Measured at an unlisted temperature: a = 4.900 Å, b = 24.760 Å and c = 4.880 Å (Dissertation Thesis Darmstadt, 1998; COD 1534071). The relaxed volume is 0.7% smaller. In the measured cell, the relaxed fractional coordinates put every atom within 0.05 Å of its measured place.", "Measured: volume 24.67 Å³/atom (diffraction)."], "notes_on_the_results": {"notes": ["The relaxed crystal is itself among the listed phases, one from the Materials Project, and the Materials Project or the COD lists a sample in its space group.", "No lower state came from starting with parallel or opposed spins. The first, coarse run had moments, which died in the relaxation."]}, "run_times": {"relaxation_and_ground_state": ["Our DFT code, r²SCAN single point, 7 runs (12 atoms): from 13 s (100 k-points, light settings) to 32 s (100 k-points, spin-polarised, light settings) on 4 vCPUs (AMD EPYC), summing to 2.8 min.", "Our DFT code, r²SCAN single point, 4 runs (24 atoms, spin-polarised, light settings): from 12 s (50 k-points) to 23 s (60 k-points) on 16 vCPUs (AMD EPYC), summing to 70 s.", "Our DFT code, r²SCAN relaxation, 3 runs (12 atoms): from 19 s (280 k-points, 5 steps) to 33 s (128 k-points, spin-polarised, 7 steps) on 16 vCPUs (AMD EPYC), summing to 84 s.", "Our DFT code, r²SCAN single point with band energies (12 atoms, 144 k-points, bands at 150 k-points): 15 s on 16 vCPUs (AMD EPYC).", "Our DFT code, r²SCAN single point with density of states (12 atoms, 60 k-points, 480-point k-mesh for the density of states): 11 s on 16 vCPUs (AMD EPYC).", "Our DFT code, r²SCAN+SOC single point with density of states (12 atoms, 60 k-points, 480-point k-mesh for the density of states): 32 s on 16 vCPUs (AMD EPYC).", "Together these used 68 vCPU-minutes."]}}